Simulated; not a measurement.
{"molecule": "Mn(allyl)2", "what": "How bis(allyl)manganese ionises, takes up an electron and breaks into ions, in the gas", "formula": "C6H10Mn", "ligands": {"allyl": "allyl"}, "about": "Each species is calculated as one molecule in vacuum, in its lowest form found. Molecules are chosen to fill series, and some have never been made.", "series": ["The ions of M(allyl)2, in the gas", "The ions of MnX2, in the gas", "Ions by the loss of allyl from M(allyl)2, in the gas", "Ions by the loss of X from MnX2, in the gas"], "method": {"program": "PySCF 2.15.1, with density fitting. Our own code converges most of its orbitals, by direct minimisation, moves the atoms, and does some of its sums in a faster order.", "structures": "Relaxed in ωB97X-D3(BJ) and def2-TZVP (def2-SVP on C and H past 12 atoms), with core potentials beyond Kr, and with diffuse s and p functions for an anion. Differences of its forces gave the harmonic vibrations. Hirshfeld's charges and spins rest on spherical, spin-restricted Hartree–Fock atoms in their ground configurations, with fractional fillings.", "search": "A neutral's shapes, conformers and spins were searched with the learned potential OrbMol-v2, and then with DFT. Each ion was relaxed in its likely spins, first in def2-SVP, from the neutral's structure, from forms that the potential proposed and, with up to 8 atoms, from stretched and bent ones. It's the lowest form that any start reached, even if its bonds changed. Other isomers weren't searched for, and may lie lower.", "energies": "Differences of single points on those structures, with all electrons and scalar relativity (X2C), in x2c-TZVPPall with diffuse s, p and d functions (on H, x2c-TZVPall with a diffuse s). Each electronic state is the lowest found in ωB97X-D3(BJ), and the other methods start from it. Open shells are unrestricted, and so is a singlet where that was found to lower it. The main method is ωB97M-V, whose VV10 term is added after convergence, and B2GP-PLYP is a double hybrid. Each species has the spin that is lowest in ωB97M-V, unless all three other functionals put another lower. PBE0, and r²SCAN more so, tend to spread a hole or an extra electron too widely, which makes such ions too stable. An anion counts only if it holds its electron, in ωB97M-V and at its own structure, since the energy of one that doesn't depends on the basis.", "CCSD(T)": "On BHandHLYP's determinant of the same state, in x2c-QZVPPall with diffuse s to f functions (on H, x2c-TZVPPall with diffuse s and p). The empty orbitals are cut to the natural ones with fillings over about 10⁻⁴, and MP2 adds the rest. The valence is correlated, with the outer core of groups 1 to 12 and the filled d shell of groups 13 and 14. It isn't extrapolated to a complete basis.", "shared_terms": "Every method's value includes the same spin–orbit shift, from two-component X2C with Boettger's screening, in a split-valence basis, with 30% exact and 70% non-collinear Slater exchange, whose spin part is scaled where a transition metal's spin would otherwise change. In tests that scaling itself lowered a state by up to 0.14 eV (2% of an ionisation energy), and which states had it isn't recorded. The shift can also miss much of a degenerate level's lowering, which matters most in small radicals of heavy metals. Adiabatic values and thresholds are for 0 K, with the same unscaled zero-point energies. Vertical ones have none. An affinity is positive where the anion lies below the neutral.", "neutrals_whose_search_was_refined_in_PBE0-D3(BJ)_in_dft": ["Mn(allyl)2", "Mn(allyl)", "allyl"]}, "checks_against_measurements": ["On 24 measured vertical ionisation energies of transition metals' compounds (d⁰ and d¹⁰ halides and oxides, metallocenes and two carbonyls), ωB97M-V is off by a mean of 0.22 eV (2.3%), which passes the limit of 5% that was set beforehand, as do its trends. It had no case like this one, so this counts as unchecked.", "On 23 measured adiabatic ionisation energies of transition metals' compounds (small oxides, carbonyls, Cp compounds and three monofluorides), ωB97M-V is off by a mean of 0.22 eV (2.9%), which passes the limit of 5% that was set beforehand, as do its trends. It had no case like this one, so this counts as unchecked.", "On 36 measured adiabatic electron affinities of transition metals' compounds (mostly oxides and carbonyls, with only two halides), ωB97M-V is off by a mean of 0.20 eV (9.8%), which passes the limit of 12% that was set beforehand, as do its trends. It had no case like this one, so this counts as unchecked.", "On 14 measured vertical detachment energies (two thirds of them of metal halides' closed-shell anions), ωB97M-V is off by a mean of 0.13 eV (2.7%), but that is too few to judge. It gave no value for 1 more. Its mean signed error is -2.0%, and its largest is 0.22 eV. Its differences between related molecules are 17% off, and 5 of the 5 that are clearly not zero have the right sign. The other methods' mean errors are PBE0-D3(BJ) 11.1% on 14, r²SCAN-D4 15.0% on 14, B2GP-PLYP-D3(BJ) 5.4% on 14, CCSD(T) 1.2% on 14.", "On 16 measured thresholds of dissociative ionisation (of halomethanes, three hydrides and three carbonyls), ωB97M-V is off by a mean of 0.25 eV (2.1%), which passes the limit of 3% that was set beforehand, as do its trends. It had no case like this one, so this counts as unchecked.", "Vertical affinities and the other thresholds have no check of their own."], "check_of_the_search": "120 of these molecules, of up to 25 atoms, were drawn at random and calculated again from other starts, with twice the search. Of 63 main-group ones, 59 kept their ionisation energies and adiabatic affinity within 0.05 eV (about 0.5% of an ionisation energy), and in 1 a value changed by over 0.2 eV or only one search found the ion. Of 57 with a transition metal, 54 kept their ionisation energies and adiabatic affinity within 0.05 eV (about 0.5% of an ionisation energy), and in none a value changed by over 0.2 eV or only one search found the ion.", "check_in_a_second_code": "Psi4 1.11 repeated ωB97M-V's single points for 56 small molecules drawn at random, from its own first guess and with no search for the electronic state. Of 99 adiabatic ionisation energies and affinities, 88 agree within 0.02 eV (about 0.2% of an ionisation energy, or 1% of an affinity), and 9 differ by over 0.1 eV. In 8 of those Psi4's total energies are the higher, as they would be if it stopped in a higher state. The median difference is 0.3 meV. ", "doubts": ["Some of these results are doubtful; see the notes after them."], "ionisation": {"vertical_ionisation_energy": {"eV": {"ωB97M-V": 6.34, "PBE0-D3(BJ)": 6.25, "r²SCAN-D4": 6.37, "B2GP-PLYP-D3(BJ)": 6.51, "CCSD(T)": 6.37}, "agreement": "They agree on its sign, and span 0.26 eV (4% of ωB97M-V's).", "of_which_eV": {"spin–orbit": 0.0}}, "adiabatic_ionisation_energy": {"the_ion_is": "rearranged", "eV": {"ωB97M-V": 5.96, "PBE0-D3(BJ)": 5.86, "r²SCAN-D4": 6.28, "B2GP-PLYP-D3(BJ)": 6.16, "CCSD(T)": 6.18}, "agreement": "They agree on its sign, and span 0.42 eV (7% of ωB97M-V's).", "of_which_eV": {"zero-point": 0.12, "spin–orbit": 0.0}}, "the_ion's_relaxation_from_the_neutral's_structure_in_ωB97M-V_eV": -0.49, "the_orbital_that_is_emptied_in_ωB97M-V": {"percent_on": {"Mn 3d": 70, "C 2p": 22, "Mn 4s": 4}, "rms_radius_Å": 1.4, "without_that_electron_it_is_a": "quintet"}, "notes": ["Mn(allyl)2⁺ has 1 stretched or broken Mn–C bond (3.10 Å) and 1 new C–C contact at a bonding distance (1.54 Å).", "A spectrum is unlikely to show the adiabatic value, since that form is so unlike the neutral, and a barrier may lie between them.", "In the search's def2-SVP, the lowest form with the neutral's bonds is a quintet 0.4 eV higher, which may not be a minimum."]}, "attachment": {"adiabatic_electron_affinity": {"eV": {"ωB97M-V": 0.64, "PBE0-D3(BJ)": 0.56, "r²SCAN-D4": 0.46, "B2GP-PLYP-D3(BJ)": 0.36, "CCSD(T)": 0.56}, "agreement": "They agree on its sign, and span 0.28 eV (44% of ωB97M-V's).", "of_which_eV": {"zero-point": 0.14, "spin–orbit": 0.0}}, "anion's_vertical_detachment_energy": {"eV": {"ωB97M-V": 0.94, "PBE0-D3(BJ)": 0.83, "r²SCAN-D4": 0.97, "B2GP-PLYP-D3(BJ)": 0.77, "CCSD(T)": 0.86}, "agreement": "They agree on its sign, and span 0.20 eV (21% of ωB97M-V's).", "of_which_eV": {"spin–orbit": 0.0}}, "the_extra_electron's_orbital_in_the_relaxed_anion_in_ωB97M-V": {"percent_on": {"Mn 3d": 55, "C 2p": 29, "Mn 4s": 12}, "rms_radius_Å": 1.8, "without_that_electron_it_is_a": "sextet"}, "notes": ["At the neutral's structure, Mn(allyl)2⁻ isn't bound in these calculations, so no vertical affinity is given."]}, "breaking": {"a_threshold_is": "The least energy that an electron has to bring, for two parts at rest in their lowest forms. An ion can appear later than that, since no barrier or rate of breaking is calculated, and attachment happens only at the molecule's resonances, which aren't calculated either. A negative threshold means that the step gives out energy. To break a bond into neutrals or an ion pair, an electron usually has to excite the molecule first, which can take several eV more than the energy given. Only the breaks that are listed were calculated, and another, such as one within a ligand or the loss of H2 or HX, may need less.", "breaks": [{"parts": [{"species": "Mn(allyl)", "name": "(allyl)manganese", "spins": {"Mn(allyl)": "septet", "Mn(allyl)⁺": "sextet", "Mn(allyl)⁻": "sextet"}, "in_ωB97M-V_eV": {"adiabatic ionisation energy": 6.63, "adiabatic electron affinity": 0.84}}, {"species": "allyl", "name": "allyl radical", "spins": {"allyl": "doublet", "allyl⁺": "singlet", "allyl⁻": "singlet"}, "in_ωB97M-V_eV": {"adiabatic ionisation energy": 8.01, "adiabatic electron affinity": 0.49}}], "thresholds": [{"bond dissociation energy at 0 K": "Mn(allyl)2 → Mn(allyl) + allyl", "eV": {"ωB97M-V": 2.23, "PBE0-D3(BJ)": 2.05, "r²SCAN-D4": 2.25, "B2GP-PLYP-D3(BJ)": 2.19, "CCSD(T)": 2.2}, "agreement": "They agree on its sign, and span 0.20 eV (9% of ωB97M-V's).", "of_which_eV": {"zero-point": -0.14, "spin–orbit": 0.0}}, {"dissociative ionisation": "e⁻ + Mn(allyl)2 → Mn(allyl)⁺ + allyl + 2 e⁻", "eV": {"ωB97M-V": 8.86, "PBE0-D3(BJ)": 8.76, "r²SCAN-D4": 9.04, "B2GP-PLYP-D3(BJ)": 8.91, "CCSD(T)": 8.99}, "agreement": "They agree on its sign, and span 0.28 eV (3% of ωB97M-V's).", "of_which_eV": {"zero-point": -0.12, "spin–orbit": 0.0}, "dissociation_energy_of_Mn(allyl)2⁺_into_these_in_ωB97M-V_eV": 2.9}, {"dissociative ionisation": "e⁻ + Mn(allyl)2 → Mn(allyl) + allyl⁺ + 2 e⁻", "eV": {"ωB97M-V": 10.24, "PBE0-D3(BJ)": 10.23, "r²SCAN-D4": 10.56, "B2GP-PLYP-D3(BJ)": 10.16, "CCSD(T)": 10.29}, "agreement": "They agree on its sign, and span 0.40 eV (4% of ωB97M-V's).", "of_which_eV": {"zero-point": -0.07, "spin–orbit": 0.0}, "dissociation_energy_of_Mn(allyl)2⁺_into_these_in_ωB97M-V_eV": 4.28}, {"dissociative attachment": "e⁻ + Mn(allyl)2 → Mn(allyl)⁻ + allyl", "eV": {"ωB97M-V": 1.39, "PBE0-D3(BJ)": 1.47, "r²SCAN-D4": 1.85, "B2GP-PLYP-D3(BJ)": 1.4, "CCSD(T)": 1.48}, "agreement": "They agree on its sign, and span 0.46 eV (33% of ωB97M-V's).", "of_which_eV": {"zero-point": -0.15, "spin–orbit": 0.0}, "dissociation_energy_of_Mn(allyl)2⁻_into_these_in_ωB97M-V_eV": 2.03}, {"dissociative attachment": "e⁻ + Mn(allyl)2 → Mn(allyl) + allyl⁻", "eV": {"ωB97M-V": 1.75, "PBE0-D3(BJ)": 1.65, "r²SCAN-D4": 1.91, "B2GP-PLYP-D3(BJ)": 1.73, "CCSD(T)": 1.73}, "agreement": "They agree on its sign, and span 0.26 eV (15% of ωB97M-V's).", "of_which_eV": {"zero-point": -0.21, "spin–orbit": 0.0}, "dissociation_energy_of_Mn(allyl)2⁻_into_these_in_ωB97M-V_eV": 2.38}, {"ion pair": "e⁻ + Mn(allyl)2 → Mn(allyl)⁺ + allyl⁻ + e⁻", "eV": {"ωB97M-V": 8.38, "PBE0-D3(BJ)": 8.36, "r²SCAN-D4": 8.7, "B2GP-PLYP-D3(BJ)": 8.44, "CCSD(T)": 8.51}, "agreement": "They agree on its sign, and span 0.34 eV (4% of ωB97M-V's).", "of_which_eV": {"zero-point": -0.2, "spin–orbit": 0.0}}]}], "notes": ["In ωB97M-V the lowest dissociative ionisation here is e⁻ + Mn(allyl)2 → Mn(allyl)⁺ + allyl + 2 e⁻, at 8.86 eV. It's the lowest in the other methods too.", "In ωB97M-V the lowest dissociative attachment here is e⁻ + Mn(allyl)2 → Mn(allyl)⁻ + allyl, at 1.39 eV. It's the lowest in the other methods too."]}, "structures": [{"species": "Mn(allyl)2", "spin": "quartet", "⟨S²⟩_in_ωB97M-V": 3.87, "spins_relaxed": ["quartet", "sextet"], "electronic_energies_of_other_low_spins_over_this_one_eV": {"sextet": {"ωB97M-V": 0.04, "PBE0-D3(BJ)": 0.04, "r²SCAN-D4": 0.3, "B2GP-PLYP-D3(BJ)": 0.16}}, "in_ωB97X-D3(BJ)": {"parts": [{"part": "Mn", "count": 1, "Hirshfeld_charge_e": 0.25, "Hirshfeld_spin": 3.1}, {"part": "allyl", "count": 1, "distances_Å": {"Mn–C": [2.15, 2.15, 2.16]}, "Hirshfeld_charge_e": -0.08, "Hirshfeld_spin": 0.0}, {"part": "allyl", "count": 1, "distances_Å": {"Mn–C": [2.002, 2.079, 2.079]}, "Hirshfeld_charge_e": -0.17, "Hirshfeld_spin": -0.11}], "angles_degrees": {"allyl–Mn–allyl": [168]}, "zero_point_energy_eV": 3.81, "atoms_Å": "Mn 0.000 0.000 0.000; C 0.927 0.834 -1.751; C 1.755 1.083 -0.642; C 1.281 1.632 0.562; H 1.308 0.290 -2.617; H 0.086 1.513 -1.955; H 2.703 0.527 -0.595; H 1.929 1.689 1.439; H 0.466 2.370 0.530; C -1.305 -0.209 1.604; C -1.407 -1.265 0.653; C -1.665 -1.011 -0.725; H -1.982 0.654 1.530; H -0.980 -0.440 2.622; H -0.998 -2.248 0.927; H -1.608 -1.837 -1.438; H -2.374 -0.219 -1.006"}}, {"species": "Mn(allyl)2⁺", "spin": "quintet", "⟨S²⟩_in_ωB97M-V": 6.14, "spins_relaxed": ["singlet", "triplet", "quintet"], "starts_relaxed": {"by the learned potential": 28, "by DFT": 5}, "in_ωB97X-D3(BJ)": {"parts": [{"part": "Mn", "count": 1, "Hirshfeld_charge_e": 0.55, "Hirshfeld_spin": 4.06}, {"part": "allyl", "count": 1, "distances_Å": {"Mn–C": [2.16, 2.256, 2.879]}, "Hirshfeld_charge_e": 0.23, "Hirshfeld_spin": -0.02}, {"part": "allyl", "count": 1, "distances_Å": {"Mn–C": [2.141, 2.27, 3.096]}, "Hirshfeld_charge_e": 0.22, "Hirshfeld_spin": -0.04}], "angles_degrees": {"allyl–Mn–allyl": [76]}, "zero_point_energy_eV": 3.925, "atoms_Å": "Mn 0.000 0.000 0.000; C 1.725 1.299 0.032; C 1.594 0.874 1.337; C 0.676 1.496 2.365; H 2.538 0.927 -0.602; H 1.233 2.228 -0.298; H 2.279 0.098 1.705; H 1.263 2.089 3.088; H -0.006 2.208 1.868; C -0.131 0.386 3.069; C -0.431 -0.748 2.099; C -1.526 -0.821 1.258; H -1.065 0.795 3.482; H 0.440 -0.023 3.915; H 0.184 -1.652 2.203; H -1.813 -1.777 0.801; H -2.305 -0.046 1.290"}}, {"species": "Mn(allyl)2⁻", "spin": "quintet", "⟨S²⟩_in_ωB97M-V": 6.11, "spins_relaxed": ["singlet", "triplet", "quintet", "septet"], "electronic_energies_of_other_low_spins_over_this_one_eV": {"triplet": {"ωB97M-V": 0.26, "PBE0-D3(BJ)": 0.14, "r²SCAN-D4": -0.24, "B2GP-PLYP-D3(BJ)": 0.25, "note": "This is a mixture of spins (⟨S²⟩ is 2.24 in ωB97M-V), so the pure triplet's gap may differ much."}, "septet": {"ωB97M-V": 0.33, "PBE0-D3(BJ)": 0.15, "r²SCAN-D4": 0.33, "B2GP-PLYP-D3(BJ)": 0.03}}, "starts_relaxed": {"by the learned potential": 64, "by DFT": 8}, "in_ωB97X-D3(BJ)": {"parts": [{"part": "Mn", "count": 1, "Hirshfeld_charge_e": 0.11, "Hirshfeld_spin": 3.84}, {"part": "allyl", "count": 1, "distances_Å": {"Mn–C": [2.099, 2.239, 2.381]}, "Hirshfeld_charge_e": -0.54, "Hirshfeld_spin": 0.1}, {"part": "allyl", "count": 1, "distances_Å": {"Mn–C": [2.066, 2.228, 2.328]}, "Hirshfeld_charge_e": -0.57, "Hirshfeld_spin": 0.07}], "angles_degrees": {"allyl–Mn–allyl": [156]}, "zero_point_energy_eV": 3.675, "atoms_Å": "Mn 0.000 0.000 0.000; C 1.367 0.664 1.833; C 0.897 -0.659 1.780; C 1.244 -1.669 0.825; H 2.307 0.953 1.351; H 0.972 1.349 2.590; H 0.062 -0.903 2.457; H 2.233 -1.638 0.348; H 0.844 -2.677 0.981; C -1.799 1.037 -0.808; C -0.705 0.892 -1.725; C 0.548 1.539 -1.658; H -1.938 1.994 -0.286; H -2.732 0.510 -1.040; H -0.799 0.086 -2.472; H 0.661 2.497 -1.137; H 1.311 1.307 -2.409"}}], "notes_on_the_results": {"doubts": ["CCSD(T) is unsure, since its triples move it by 0.83 eV for e⁻ + Mn(allyl)2 → Mn(allyl)⁺ + allyl + 2 e⁻ (and over 0.6 eV for 5 more thresholds).", "The sextet of Mn(allyl)2 lies too close to its quartet to be sure of its spin.", "In the reference determinant of B2GP-PLYP-D3(BJ), Mn(allyl)2 is a mixture of spins (⟨S²⟩ is 4.20, against 3.75 for a pure quartet), which makes B2GP-PLYP-D3(BJ) less sure.", "In the reference determinant of B2GP-PLYP-D3(BJ), Mn(allyl)2⁺ is a mixture of spins (⟨S²⟩ is 6.52, against 6.00 for a pure quintet), which makes B2GP-PLYP-D3(BJ) less sure.", "The methods disagree on the spin of Mn(allyl)2⁻: the triplet is lower in r²SCAN-D4, by up to 0.24 eV. The relaxed Mn(allyl)2⁻ is taken as the quintet in every method."]}, "run_times": ["ωB97X-D3(BJ) relaxations of a neutral species, with its vibrations, and its single points in four functionals and with spin–orbit coupling, and its ions at that structure, its Hartree–Fock orbitals and its dipole in small fields, in PySCF (17 atoms): 922 s on 8 vCPUs (AMD EPYC).", "CCSD(T) in a quadruple-zeta basis, in PySCF, 5 runs (17 atoms): 5,041 to 13,657 s each on 32 vCPUs (AMD EPYC, Intel Xeon).", "search over the ions' shapes, conformers and spins, with the learned potential OrbMol-v2, 3 runs (8 to 17 atoms): 38 to 174 s each on 4 vCPUs (AMD EPYC).", "ωB97X-D3(BJ) relaxations of a cation, with its vibrations, and its single points in four functionals and with spin–orbit coupling, in PySCF (17 atoms): 1,912 s on 8 vCPUs (AMD EPYC).", "ωB97X-D3(BJ) relaxations of an anion, with its vibrations, and its single points in four functionals and with spin–orbit coupling, in PySCF (17 atoms): 2,885 s on 8 vCPUs (AMD EPYC).", "ωB97X-D3(BJ) relaxations of a neutral species, with its vibrations, and its single points in four functionals and with spin–orbit coupling, and its ions at that structure, its Hartree–Fock orbitals and its dipole in small fields, in PySCF, 2 runs (8 to 9 atoms): 275 to 892 s each on 4 vCPUs (AMD EPYC).", "CCSD(T) in a quadruple-zeta basis, in PySCF, 6 runs (9 atoms): 423 to 1,165 s each on 8 vCPUs (AMD EPYC).", "ωB97X-D3(BJ) relaxations of a cation, with its vibrations, and its single points in four functionals and with spin–orbit coupling, in PySCF, 2 runs (8 to 9 atoms): 130 to 1,333 s each on 4 vCPUs (AMD EPYC).", "ωB97X-D3(BJ) relaxations of an anion, with its vibrations, and its single points in four functionals and with spin–orbit coupling, in PySCF, 2 runs (8 to 9 atoms): 205 to 1,370 s each on 4 vCPUs (AMD EPYC).", "CCSD(T) in a quadruple-zeta basis, in PySCF, 3 runs (8 atoms): 22 to 119 s each on 4 vCPUs (AMD EPYC)."]}